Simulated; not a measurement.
{"formula": "PdSbSe", "space_group": "P2_13", "property": "plasma frequency and Fermi velocity", "method": {"name": "r²SCAN", "program": "The DFT code and BoltzTraP2 26.3.1", "known_error": "In our tests on 28 metals, its plasma frequencies missed the measured ones by 13% in the median and were mostly too high, most of all in the magnets Fe and FeSn, at 1.7 and 2.6 times the measured."}, "notes": ["BoltzTraP2 interpolated the bands from 60 irreducible k-points. The sums over the Fermi surface are at 300 K, without spin–orbit coupling. The plasma frequency is Drude's, unscreened. All electrons are taken to have one mean free path λ, which isn't calculated. Correlations that make electrons heavier are left out."], "values": {"plasma_frequency_eV": 2.92, "rms_fermi_velocity_1e5_m_per_s": 3.89, "resistivity_times_mean_free_path_1e-16_ohm_m2": 25.8}, "structure": {"cell": {"a": 6.389}, "sites": [["Pd", "4a", 0.2515, 0.2515, 0.2515], ["Sb", "4a", 0.6283, 0.6283, 0.6283], ["Se", "4a", 0.8675, 0.8675, 0.8675]], "relaxed_in": "r²SCAN", "starting_structure": "a measured one from the Crystallography Open Database"}, "ground_state": {"method": "r²SCAN", "program": "dft", "energy_above_hull_meV_per_atom": 0, "magnetic_order": "none"}, "notes_on_the_results": {"notes": ["On their own k-mesh, these sums have 0.47 states per eV and atom at the Fermi level."]}, "run_times": {"this_property": ["r²SCAN single point with band energies (12 atoms, 250 k-points, bands at 22 k-points): 30 s on 4 vCPUs (AMD EPYC).", "r²SCAN single point with band energies, 2 runs (12 atoms, 250 k-points): 16 s (bands at 60 k-points) and 34 s (bands at 320 k-points) on 16 vCPUs (AMD EPYC).", "BoltzTraP2, band interpolation and Boltzmann transport, 2 runs (12 atoms, 4 bands): 2 s (22 irreducible k-points) and 2 s (60 irreducible k-points) on 4 vCPUs (Intel Xeon).", "Together these used 16 vCPU-minutes."]}}